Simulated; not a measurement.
{"formula": "K2VO(P2O7)", "space_group": "P4bm", "property": "altermagnetism and spin splitting", "method": {"name": "r²SCAN+U (U = 1 eV on V)", "program": "dft", "known_error": "Its classing of a given order agreed with a second analysis for all 137 antiferromagnets in our tests, and r²SCAN overstated the largest splitting by 40% in the one metal that we set against photoemission (Yang et al., arXiv:2405.12575)."}, "notes": ["These values belong to the calculated collinear order, which may well not be the real one, and another order would have others.", "The splittings leave out spin–orbit coupling, and are between each band and the same band of the other spin at its k-point. Bands are paired in order of energy, which understates a splitting where they cross.", "A mean splitting is over a k-mesh with points where symmetry allows no splitting, which in our tests made it typically 5% too low, and can hide most of a small one.", "The remaining notes are on the crystal's structure and ground state.", "r²SCAN+U can choose the wrong magnetic order, or give one to a crystal that really has none.", "A U can give moments to a compound with one d electron that really has none, as it does the metal SrVO₃, and VO₂, whose ions really pair."], "structure": {"cell": {"a": 8.323, "c": 5.365}, "sites": [["K", "4c", 0.1716, 0.6716, 0], ["V", "2a", 0, 0, 0.473], ["P", "4c", 0.3717, 0.8717, 0.4839], ["O", "2a", 0, 0, 0.7693], ["O", "2b", 0.5, 0, 0.3721], ["O", "4c", 0.3738, 0.8738, 0.7611], ["O", "8d", 0.0757, 0.2138, 0.3619]], "relaxed_in": "r²SCAN+U (U = 1 eV on V)", "starting_structure": "a measured one from the Crystallography Open Database"}, "values": {"is_altermagnet": true, "largest_spin_moment_within_a_sphere_μB": 0.71, "wave_type": "g", "mean_splitting_in_the_top_1_eV_of_filled_states_eV": 0.0, "mean_splitting_in_the_bottom_1_eV_of_empty_states_eV": 0.002, "largest_splitting_in_those_filled_states_eV": 0.001, "is_clearly_below_other_sorts_of_order": false, "best_other_order_less_best_altermagnet_meV_per_magnetic_atom": 0.0}, "ground_state": {"method": "r²SCAN+U", "program": "dft", "energy_above_hull_meV_per_atom": 2, "magnetic_order": "antiferromagnetic"}, "notes_on_the_results": {"notes": ["In the calculated order, spins are parallel out to 5.36 Å, and opposed in all of the V–V pairs at 5.89 Å and in all at 7.96 Å. The real crystal's pattern can be another.", "It is an altermagnet, of g-wave type. No translation or inversion takes one spin's atoms to the other's, but a mirror does. So the two spins' bands are split, with a sign that changes across four surfaces through Γ. Of the orders that were searched, the best that isn't an altermagnet lies within 0.5 meV per V of it, which is too close to rank. That compares the best order of each sort on the structure and k-points of the search's rougher runs, and so leaves out what each gains by relaxing. An order that alternates from cell to cell is no altermagnet. For each of the 5 distinct ways to double the cell, the one that is most like this order was also run, with no atom moved from this order's own relaxed structure. The lowest of those, which alternates across the (001) planes, lies within 0.5 meV per V of it, which is too close to rank. The energy that is given for the best other order counts the lowest of the doubled cells too."]}, "run_times": {"this_property": ["r²SCAN+U single point, 6 runs (spin-polarised): from 18 s (26 atoms, 64 k-points) to 59 s (52 atoms, 32 k-points) on 16 vCPUs (AMD EPYC), summing to 3.2 min."]}}